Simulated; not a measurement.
{"material": "P6₃/mcm Ti₅Si₃(10-10) on P6/mmm ZrB₂(10-11)", "family": "joints between two conductors", "design": {"substrate": "ZrB2", "film": "Ti5Si3", "fit": 1}, "method": "One abrupt interface between two stoichiometric slabs in vacuum, at 0 K, with the film strained to the substrate. Indices are on the axes of each space group's standard setting. Each crystal was relaxed beforehand in r²SCAN+rVV10 in VASP. The learned potential PET-MAD ranked its faces and endings, and with D3 chose the arrangement, and but for magnetic metals and some other magnets set the film's thinning and inner displacements and each slab's far face, which DFT holds as they are. r²SCAN+rVV10 in our DFT code (PAW, 480 eV, dipole correction) relaxed up to 6 Å on each side of the interface, and the same atoms of each slab alone, for up to three pairs of endings. The values are those of the pair with the highest work of separation less the cost of its two cuts, which is the potential's less what the bare slabs gain in DFT.", "check_against_measurements": {"summary": "The works were compared with published values for 30 pairs. The 6 pairs of solid elements, whose values rest on estimated surface energies, were 0.27 J/m² off (root mean square), but the 24 of a metal on a carbide, nitride or boride, mostly measured as liquid drops and then raised by 28% (the median by which the solid metals' calculated surface energies exceed their liquids' measured surface tensions), were 1.3 J/m² too high on average, and their differences hardly beat predicting none (1.15 against 1.26 J/m²). The work functions of 41 faces, nearly all of elements, were 0.31 eV off, and 0.11 eV too low on average. Works between other compounds, and the distance, are unchecked. About a fifth of the library was added after this comparison: most of its magnets, ordered alloys and semimetals, every crystal of over 24 atoms, and those with Pr, Nd or a noble gas.", "properties": {"work of separation": {"bar": "missed, with an error in a change of 1.18 J/m², against a bar of 0.45 and 1.44 for predicting no change", "least_change_taken_as_resolved": "1.45 J/m²"}, "contact potential": {"bar": "missed, with an error in a change of 0.41 eV, against a bar of 0.30 and 0.82 for predicting no change", "least_change_taken_as_resolved": "0.45 eV"}}}, "warnings": ["Nothing tests how far the two crystals would react in time, or whether this interface could be grown. Other faces, endings or oxygen contents can give very different values."], "substrate": {"formula": "ZrB2", "space_group": "P6/mmm", "lattice_lengths_A": [3.165, 3.165, 3.547], "face": "(10-11)", "cells_in_the_ending": 1, "outer_planes_before_relaxing": "B, Zr at 0.4 Å, B at 0.7 Å, B at 2.2 Å", "on_the_relaxed_bare_face": "each element's outermost atom lies at a depth of 0.0 Å for B and 0.2 Å for Zr", "bare_work_function_eV": 4.13}, "film": {"formula": "Ti5Si3", "space_group": "P6_3/mcm", "lattice_lengths_A": [7.44, 7.44, 5.104], "face": "(10-10)", "cells_in_the_ending": 1, "outer_planes_before_relaxing": "Ti₂, Ti₂ at 0.5 Å, Si₂ at 0.9 Å, Si₂ at 2.3 Å", "on_the_relaxed_bare_face": "each element's outermost atom lies at a depth of 0.0 Å for Ti and 0.6 Å for Si", "note": "The lattice lengths are the unstrained crystal's, and the bare levels the strained film's.", "bare_work_function_eV": 3.66}, "fit": "3 cells of Ti₅Si₃(10-10) on 8 of ZrB₂(10-11), with [1-213] along [10-1-2], in 113.5 Å² and 240 atoms; the film is strained by +1.3% and −1.7% in the plane and +0.5% along its normal", "values": {"work_of_separation_J_per_m2": 4.1, "shortest_distance_across_A": 2.2, "contact_potential_eV": -0.47}, "standard_errors": {}, "definitions": {"work_of_separation_J_per_m2": "The energy to part the interface into two relaxed slabs, with the film still strained.", "shortest_distance_across_A": "The shortest distance between an atom of the substrate and one of the film.", "contact_potential_eV": "The film's work function less the substrate's, on the bare faces that join."}, "search": ["the learned potential PET-MAD, with D3's dispersion, relaxed 30 placings of 3 pairs of endings, and has a work of separation of 4.43 J/m² for this one", "ZrB₂ ends, before relaxing and in one cell of its face, in B, Zr at 0.4 Å, B at 0.7 Å, B at 2.2 Å", "Ti₅Si₃ ends, before relaxing and in one cell of its face, in Ti₂, Ti₂ at 0.5 Å, Si₂ at 0.9 Å, Si₂ at 2.3 Å"], "other_endings": ["in the same DFT with Ti₅Si₃ ending in Si₂, Ti₂ at 0.4 Å, Ti₂ at 0.9 Å, Ti₂Si₂ at 2.5 Å, which ranks 0.72 J/m² behind: contact potential +0.54 eV and work of separation 3.37 J/m², with a bare work function of 4.67 eV for Ti₅Si₃ and Si–B nearest across (its joined cell's furthest atom, of Ti, moved 1.00 Å)", "in the same DFT with Ti₅Si₃ ending in Ti₂Si₂, Ti₂ at 1.6 Å, Ti₂ at 2.1 Å, Si₂ at 2.5 Å, which ranks 0.91 J/m² behind: contact potential −0.14 eV and work of separation 3.19 J/m², with a bare work function of 3.99 eV for Ti₅Si₃ and Si–B nearest across (its joined cell's furthest atom, of Ti, moved 1.11 Å)"], "bonding": "shortest distance across 2.20 Å (Ti–B, the film's atom first); contacts within 1.17 times their covalent radii and 0.7 Å of both atoms' shortest: Ti–B 22.0 per nm² at 2.20–2.84 Å, Si–B 0.9 per nm² at 2.22 Å, Ti–Zr 11.5 per nm² at 2.67–3.49 Å, Si–Zr 4.4 per nm² at 2.85–3.11 Å", "structure": {"cell_A": [[0.0, 8.965, 0.0], [-12.658, 0.0, 0.0], [0.0, 0.0, 38.4]], "symbols": "B Zr B B Zr B B Zr B B Zr B B Zr B B Zr B B Zr B B Zr B B Zr B B Zr B B Zr B B Zr B B Zr B B Zr B B Zr B B Zr B B Zr B B Zr B B Zr B B Zr B B Zr B B Zr B B Zr B B Zr B B Zr B B Zr B B Zr B B Zr B B Zr B B Zr B B Zr B B Zr B B Zr B B Zr B B Zr B B Zr B B Zr B B Zr B B Zr B B Zr B B Zr B B Zr B B Zr B B Zr B B Zr B B Zr B B Zr B B Zr B Ti Ti Si Si Ti Ti Ti Ti Si Si Si Si Ti Ti Ti Ti Ti Ti Si Si Ti Ti Ti Ti Si Si Si Si Ti Ti Ti Ti Ti Ti Si Si Ti Ti Ti Ti Si Si Si Si Ti Ti Ti Ti Ti Ti Si Si Ti Ti Ti Ti Si Si Si Si Ti Ti Ti Ti Ti Ti Si Si Ti Ti Ti Ti Si Si Si Si Ti Ti Ti Ti Ti Ti Si Si Ti Ti Ti Ti Si Si Si Si Ti Ti Ti Ti", "substrate_atoms": 144, "positions_from_the_learned_potential_A": [[-9.49, 2.47, 7.07], [-7.91, 0.57, 7.32], [-7.91, 3.08, 7.55], [-7.91, 4.23, 9.1], [-9.49, 2.26, 9.49], [-7.91, 0.31, 9.8], [-7.91, 1.42, 11.27], [-7.91, 3.95, 11.63], [-9.49, 1.98, 11.98], [-9.49, 3.09, 13.43], [-7.91, 1.12, 13.79], [-7.91, 3.64, 14.15], [-9.5, 0.28, 15.59], [-9.49, 2.79, 15.96], [-7.91, 0.81, 16.3], [-7.9, 1.9, 17.76], [-9.49, 0.04, 18.05], [-9.48, 2.54, 18.54], [-11.07, 6.95, 7.07], [-9.49, 5.05, 7.32], [-9.49, 7.56, 7.55], [-9.49, 8.71, 9.1], [-11.08, 6.75, 9.49], [-9.49, 4.79, 9.8], [-9.49, 5.9, 11.27], [-9.49, 8.43, 11.63], [-11.08, 6.46, 11.98], [-11.08, 7.58, 13.43], [-9.49, 5.61, 13.79], [-9.5, 8.13, 14.15], [-11.08, 4.77, 15.6], [-11.07, 7.29, 15.96], [-9.48, 5.32, 16.32], [-9.44, 6.46, 17.82], [-11.03, 4.6, 18.06], [-11.04, 7.1, 18.55], [-6.33, 2.47, 7.07], [-4.75, 0.57, 7.32], [-4.75, 3.08, 7.55], [-4.75, 4.23, 9.1], [-6.33, 2.26, 9.49], [-4.75, 0.31, 9.8], [-4.75, 1.42, 11.27], [-4.75, 3.95, 11.63], [-6.33, 1.98, 11.98], [-6.33, 3.09, 13.43], [-4.75, 1.12, 13.78], [-4.74, 3.64, 14.14], [-6.33, 0.26, 15.58], [-6.33, 2.76, 15.94], [-4.75, 0.81, 16.3], [-4.77, 1.9, 17.76], [-6.32, 8.86, 18.11], [-6.33, 2.38, 18.47], [-7.91, 6.95, 7.07], [-6.33, 5.05, 7.32], [-6.33, 7.56, 7.55], [-6.33, 8.71, 9.1], [-7.91, 6.75, 9.49], [-6.33, 4.79, 9.8], [-6.33, 5.9, 11.27], [-6.33, 8.43, 11.63], [-7.91, 6.46, 11.98], [-7.91, 7.58, 13.43], [-6.33, 5.6, 13.77], [-6.33, 8.13, 14.14], [-7.91, 4.75, 15.58], [-7.9, 7.26, 15.93], [-6.31, 5.29, 16.26], [-6.29, 6.39, 17.71], [-7.84, 4.45, 18.04], [-7.82, 6.93, 18.32], [-3.16, 2.47, 7.07], [-1.58, 0.57, 7.32], [-1.58, 3.08, 7.55], [-1.58, 4.23, 9.1], [-3.16, 2.26, 9.49], [-1.58, 0.31, 9.8], [-1.58, 1.42, 11.27], [-1.58, 3.95, 11.63], [-3.16, 1.98, 11.98], [-3.16, 3.09, 13.43], [-1.58, 1.13, 13.79], [-1.58, 3.65, 14.16], [-3.17, 0.28, 15.59], [-3.18, 2.79, 15.97], [-1.6, 0.86, 16.32], [-1.62, 2.02, 17.83], [-3.14, 0.02, 18.1], [-3.25, 2.52, 18.5], [-4.75, 6.95, 7.07], [-3.16, 5.05, 7.32], [-3.16, 7.56, 7.55], [-3.16, 8.71, 9.1], [-4.75, 6.75, 9.49], [-3.16, 4.79, 9.8], [-3.16, 5.9, 11.27], [-3.16, 8.43, 11.63], [-4.75, 6.46, 11.98], [-4.75, 7.58, 13.43], [-3.16, 5.6, 13.78], [-3.16, 8.13, 14.14], [-4.74, 4.74, 15.57], [-4.75, 7.27, 15.92], [-3.16, 5.3, 16.29], [-3.19, 6.45, 17.69], [-4.77, 4.45, 18.06], [-4.76, 6.93, 18.35], [-12.66, 2.47, 7.07], [-11.08, 0.57, 7.32], [-11.07, 3.08, 7.55], [-11.08, 4.23, 9.1], [-0.0, 2.26, 9.49], [-11.08, 0.31, 9.8], [-11.08, 1.42, 11.27], [-11.08, 3.95, 11.63], [-12.66, 1.98, 11.98], [-0.0, 3.09, 13.43], [-11.08, 1.13, 13.79], [-11.08, 3.65, 14.16], [-0.0, 0.3, 15.61], [-0.01, 2.81, 15.99], [-11.09, 0.86, 16.33], [-11.1, 2.02, 17.88], [-0.02, 0.05, 18.07], [-0.06, 2.52, 18.57], [-1.58, 6.95, 7.07], [-12.66, 5.05, 7.32], [-12.66, 7.56, 7.55], [-12.66, 8.71, 9.1], [-1.58, 6.75, 9.49], [-0.0, 4.79, 9.8], [-12.66, 5.9, 11.27], [-12.66, 8.43, 11.63], [-1.58, 6.46, 11.98], [-1.58, 7.58, 13.43], [-12.66, 5.61, 13.79], [-12.66, 8.14, 14.15], [-1.58, 4.76, 15.61], [-1.59, 7.29, 15.93], [-0.0, 5.33, 16.34], [-0.02, 6.5, 17.78], [-1.61, 4.55, 18.2], [-1.64, 7.01, 18.34], [-10.39, 6.34, 31.21], [-6.19, 7.8, 31.21], [-8.89, 8.46, 31.33], [-7.69, 5.69, 31.33], [-7.78, 1.08, 29.73], [-8.81, 4.1, 29.73], [-6.18, 5.58, 29.17], [-8.29, 7.07, 29.18], [-5.95, 8.15, 28.78], [-10.64, 5.99, 28.77], [-8.52, 0.03, 27.4], [-8.06, 5.15, 27.4], [-4.07, 8.57, 27.0], [-6.18, 1.1, 26.99], [-6.7, 7.08, 26.49], [-9.88, 7.06, 26.5], [-8.3, 0.32, 24.85], [-8.23, 4.89, 24.86], [-10.98, 5.47, 24.89], [-5.57, 8.7, 24.84], [-9.86, 7.05, 23.23], [-6.71, 7.18, 23.2], [-8.27, 2.67, 22.72], [-10.41, 4.03, 22.81], [-7.97, 5.25, 22.33], [-8.51, 0.08, 22.3], [-10.72, 5.9, 20.91], [-6.21, 8.46, 20.92], [-6.12, 6.0, 20.19], [-8.46, 7.11, 20.42], [-9.03, 4.11, 20.39], [-7.88, 1.42, 20.07], [-1.95, 0.36, 31.21], [-10.41, 1.83, 31.21], [-0.46, 2.48, 31.33], [-11.91, 8.67, 31.33], [-12.0, 4.07, 29.73], [-0.37, 7.09, 29.73], [-10.4, 8.57, 29.17], [-12.51, 1.09, 29.18], [-10.17, 2.18, 28.78], [-2.2, 0.01, 28.77], [-0.08, 3.01, 27.4], [-12.28, 8.14, 27.4], [-8.29, 2.59, 27.0], [-10.4, 4.08, 26.99], [-10.92, 1.11, 26.49], [-1.44, 1.08, 26.5], [-12.53, 3.31, 24.93], [-12.51, 7.81, 24.91], [-2.62, 8.41, 24.85], [-9.76, 2.68, 24.89], [-1.46, 0.97, 23.26], [-10.97, 1.02, 23.38], [-12.5, 5.51, 22.8], [-2.02, 6.94, 22.69], [-12.35, 8.05, 22.43], [-0.17, 2.94, 22.49], [-2.14, 8.82, 20.9], [-10.16, 2.03, 21.06], [-10.56, 8.46, 20.69], [-12.46, 1.04, 20.76], [-0.3, 6.84, 20.12], [-11.99, 3.8, 20.37], [-6.17, 3.35, 31.21], [-1.97, 4.82, 31.21], [-4.68, 5.47, 31.33], [-3.47, 2.7, 31.33], [-3.56, 7.05, 29.73], [-4.59, 1.11, 29.73], [-1.96, 2.59, 29.17], [-4.07, 4.08, 29.18], [-1.73, 5.17, 28.78], [-6.42, 3.0, 28.77], [-4.3, 6.0, 27.4], [-3.84, 2.16, 27.4], [-12.51, 5.58, 27.0], [-1.96, 7.07, 26.99], [-2.48, 4.1, 26.49], [-5.66, 4.07, 26.5], [-4.16, 6.27, 24.85], [-4.04, 1.88, 24.87], [-6.78, 2.5, 24.87], [-1.39, 5.69, 24.89], [-5.66, 4.05, 23.19], [-2.53, 4.07, 23.34], [-4.13, 8.53, 22.63], [-6.15, 1.25, 22.7], [-3.7, 2.09, 22.35], [-4.43, 6.03, 22.3], [-6.45, 3.45, 20.43], [-1.59, 4.89, 21.02], [-1.85, 2.31, 20.32], [-3.94, 4.05, 20.73], [-4.75, 1.49, 20.08], [-3.31, 6.69, 20.02]], "relaxed_positions_A": [[-9.49, 2.47, 7.07], [-7.91, 0.57, 7.32], [-7.91, 3.08, 7.55], [-7.91, 4.23, 9.1], [-9.49, 2.26, 9.49], [-7.91, 0.31, 9.8], [-7.91, 1.42, 11.27], [-7.91, 3.95, 11.63], [-9.49, 1.98, 11.98], [-9.49, 3.09, 13.43], [-7.91, 1.13, 13.79], [-7.91, 3.65, 14.14], [-9.49, 0.29, 15.6], [-9.49, 2.81, 15.98], [-7.91, 0.84, 16.31], [-7.9, 1.92, 17.79], [-9.49, 0.06, 18.06], [-9.46, 2.58, 18.52], [-11.07, 6.95, 7.07], [-9.49, 5.05, 7.32], [-9.49, 7.56, 7.55], [-9.49, 8.71, 9.1], [-11.08, 6.75, 9.49], [-9.49, 4.79, 9.8], [-9.49, 5.9, 11.27], [-9.49, 8.43, 11.63], [-11.08, 6.46, 11.98], [-11.08, 7.58, 13.43], [-9.5, 5.62, 13.79], [-9.5, 8.15, 14.14], [-11.07, 4.78, 15.61], [-11.06, 7.31, 15.97], [-9.49, 5.34, 16.32], [-9.46, 6.5, 17.84], [-11.03, 4.62, 18.09], [-11.06, 7.14, 18.52], [-6.33, 2.47, 7.07], [-4.75, 0.57, 7.32], [-4.75, 3.08, 7.55], [-4.75, 4.23, 9.1], [-6.33, 2.26, 9.49], [-4.75, 0.31, 9.8], [-4.75, 1.42, 11.27], [-4.75, 3.95, 11.63], [-6.33, 1.98, 11.98], [-6.33, 3.09, 13.43], [-4.74, 1.13, 13.79], [-4.74, 3.65, 14.14], [-6.32, 0.27, 15.6], [-6.32, 2.78, 15.96], [-4.74, 0.83, 16.31], [-4.76, 1.91, 17.8], [-6.32, 8.9, 18.12], [-6.33, 2.4, 18.49], [-7.91, 6.95, 7.07], [-6.33, 5.05, 7.32], [-6.33, 7.56, 7.55], [-6.33, 8.71, 9.1], [-7.91, 6.75, 9.49], [-6.33, 4.79, 9.8], [-6.33, 5.9, 11.27], [-6.33, 8.43, 11.63], [-7.91, 6.46, 11.98], [-7.91, 7.58, 13.43], [-6.33, 5.61, 13.78], [-6.33, 8.14, 14.13], [-7.91, 4.76, 15.59], [-7.91, 7.29, 15.95], [-6.31, 5.31, 16.28], [-6.3, 6.41, 17.74], [-7.84, 4.48, 18.08], [-7.84, 6.98, 18.34], [-3.16, 2.47, 7.07], [-1.58, 0.57, 7.32], [-1.58, 3.08, 7.55], [-1.58, 4.23, 9.1], [-3.16, 2.26, 9.49], [-1.58, 0.31, 9.8], [-1.58, 1.42, 11.27], [-1.58, 3.95, 11.63], [-3.16, 1.98, 11.98], [-3.16, 3.09, 13.43], [-1.58, 1.14, 13.79], [-1.58, 3.66, 14.16], [-3.16, 0.29, 15.61], [-3.17, 2.81, 15.99], [-1.59, 0.88, 16.33], [-1.61, 2.05, 17.85], [-3.12, 0.05, 18.13], [-3.24, 2.54, 18.52], [-4.75, 6.95, 7.07], [-3.16, 5.05, 7.32], [-3.16, 7.56, 7.55], [-3.16, 8.71, 9.1], [-4.75, 6.75, 9.49], [-3.16, 4.79, 9.8], [-3.16, 5.9, 11.27], [-3.16, 8.43, 11.63], [-4.75, 6.46, 11.98], [-4.75, 7.58, 13.43], [-3.16, 5.61, 13.79], [-3.16, 8.14, 14.14], [-4.74, 4.75, 15.59], [-4.74, 7.29, 15.93], [-3.16, 5.32, 16.31], [-3.18, 6.46, 17.72], [-4.76, 4.48, 18.09], [-4.76, 6.96, 18.37], [-12.66, 2.47, 7.07], [-11.08, 0.57, 7.32], [-11.07, 3.08, 7.55], [-11.08, 4.23, 9.1], [-0.0, 2.26, 9.49], [-11.08, 0.31, 9.8], [-11.08, 1.42, 11.27], [-11.08, 3.95, 11.63], [-12.66, 1.98, 11.98], [0.0, 3.09, 13.43], [-11.08, 1.14, 13.79], [-11.08, 3.66, 14.15], [0.0, 0.31, 15.62], [-0.0, 2.83, 16.01], [-11.08, 0.88, 16.32], [-11.08, 2.05, 17.87], [-0.0, 0.07, 18.07], [-0.04, 2.55, 18.58], [-1.58, 6.95, 7.07], [-12.66, 5.05, 7.32], [-12.66, 7.56, 7.55], [-12.66, 8.71, 9.1], [-1.58, 6.75, 9.49], [-0.0, 4.79, 9.8], [-12.66, 5.9, 11.27], [-12.66, 8.43, 11.63], [-1.58, 6.46, 11.98], [-1.58, 7.58, 13.43], [-12.66, 5.62, 13.8], [-12.65, 8.15, 14.15], [-1.58, 4.77, 15.62], [-1.59, 7.31, 15.95], [0.0, 5.34, 16.35], [-0.01, 6.52, 17.81], [-1.61, 4.59, 18.23], [-1.63, 7.03, 18.35], [-10.42, 6.34, 31.3], [-6.22, 7.81, 31.3], [-8.92, 8.47, 31.42], [-7.71, 5.69, 31.42], [-7.81, 1.09, 29.82], [-8.83, 4.11, 29.82], [-6.21, 5.59, 29.26], [-8.32, 7.08, 29.26], [-5.97, 8.16, 28.86], [-10.66, 6.0, 28.86], [-8.54, 0.03, 27.49], [-8.09, 5.16, 27.49], [-4.1, 8.57, 27.09], [-6.21, 1.1, 27.08], [-6.73, 7.09, 26.58], [-9.91, 7.07, 26.58], [-8.34, 0.32, 24.92], [-8.27, 4.91, 24.95], [-11.0, 5.48, 24.96], [-5.61, 8.71, 24.93], [-9.89, 7.04, 23.25], [-6.75, 7.19, 23.28], [-8.32, 2.65, 22.78], [-10.44, 4.04, 22.86], [-7.97, 5.23, 22.43], [-8.54, 0.07, 22.34], [-10.75, 5.89, 20.91], [-6.24, 8.46, 20.97], [-6.12, 6.01, 20.23], [-8.48, 7.1, 20.43], [-9.03, 4.1, 20.47], [-7.89, 1.44, 20.12], [-1.98, 0.37, 31.3], [-10.44, 1.84, 31.3], [-0.48, 2.49, 31.42], [-11.93, 8.68, 31.42], [-12.03, 4.07, 29.82], [-0.39, 7.1, 29.82], [-10.43, 8.57, 29.26], [-12.54, 1.1, 29.26], [-10.19, 2.19, 28.86], [-2.23, 0.02, 28.86], [-0.11, 3.02, 27.49], [-12.31, 8.15, 27.49], [-8.32, 2.6, 27.09], [-10.43, 4.09, 27.08], [-10.95, 1.12, 26.58], [-1.47, 1.09, 26.58], [-12.55, 3.32, 25.0], [-12.53, 7.81, 24.98], [-2.62, 8.4, 24.93], [-9.79, 2.69, 24.96], [-1.49, 0.98, 23.32], [-11.0, 1.05, 23.44], [-12.52, 5.54, 22.86], [-2.05, 6.96, 22.72], [-12.38, 8.09, 22.47], [-0.22, 2.95, 22.56], [-2.25, 8.88, 20.96], [-10.19, 2.02, 21.12], [-10.61, 8.46, 20.68], [-12.48, 1.05, 20.75], [-0.32, 6.87, 20.16], [-12.02, 3.79, 20.43], [-6.2, 3.36, 31.3], [-2.0, 4.82, 31.3], [-4.7, 5.48, 31.42], [-3.49, 2.71, 31.42], [-3.59, 7.06, 29.82], [-4.61, 1.12, 29.82], [-1.99, 2.6, 29.26], [-4.1, 4.09, 29.26], [-1.75, 5.17, 28.86], [-6.44, 3.01, 28.86], [-4.33, 6.01, 27.49], [-3.87, 2.17, 27.49], [-12.54, 5.59, 27.09], [-1.99, 7.08, 27.08], [-2.51, 4.1, 26.58], [-5.69, 4.08, 26.58], [-4.19, 6.28, 24.93], [-4.07, 1.88, 24.95], [-6.81, 2.51, 24.94], [-1.43, 5.71, 24.95], [-5.66, 4.01, 23.21], [-2.55, 4.08, 23.39], [-4.18, 8.54, 22.72], [-6.19, 1.24, 22.78], [-3.73, 2.1, 22.42], [-4.45, 6.02, 22.38], [-6.46, 3.48, 20.42], [-1.6, 4.91, 21.06], [-1.87, 2.35, 20.37], [-3.93, 4.07, 20.77], [-4.77, 1.52, 20.15], [-3.33, 6.71, 20.06]], "largest_force_eV_per_A": 0.028}, "run_times": ["structure search with the learned potential PET-MAD and D3 (240 atoms): 477 s on 16 vCPUs (AMD EPYC).", "r²SCAN+rVV10 relaxation of a slab in our DFT code, 7 runs (96 to 240 atoms): 69 to 800 s each on 16 vCPUs (AMD EPYC, Intel Xeon).", "r²SCAN+rVV10 single point of a slab in our DFT code, 3 runs (240 atoms): 302 to 383 s each on 60 vCPUs (AMD EPYC, Intel Xeon).", "r²SCAN+rVV10 single point of a slab in our DFT code, 4 runs (96 to 144 atoms): 55 to 156 s each on 16 vCPUs (AMD EPYC)."]}